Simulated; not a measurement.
{"formula": "MnIr", "space_group": "P4/mmm", "property": "phonon-limited electrical resistivity", "method": {"name": "Harmonic phonons and their coupling to each spin's electrons by linear response in PBEsol, without spin–orbit coupling, and then the Boltzmann equation with the spins held in the ground state's order, whose result our own script scales to the converged plasma energies", "program": "dft", "known_error": "It leaves out magnons and disorder of the spins, and in our tests it gave 0.24 to 0.79 times the measured resistivities of seven magnets that are ordered at 300 K, and Fe's current a polarisation of 21%, against 77% measured in a film (arXiv:2412.20531)."}, "notes": ["The mesh of phonons stands for a supercell 11 Å wide.", "The resistivity that is given without an axis is the inverse of the conductivity's mean over directions, any mean free path is a mean too, and each plasma energy a root mean square.", "Magnons and disorder of the spins are left out. They add to the resistivity and mix the two spins' currents, the more so the nearer the ordering temperature is, which isn't calculated here. Spin–orbit coupling, which mixes the spins, is left out too, and may matter with Ir.", "A magnet's phonons are interpolated plainly, with no correction from the mesh for the Fermi surface, which can put λ a fifth or more off.", "These numbers are for spins that are held in order, which can itself make directions differ. If the real crystal orders only below 300 K, or not at all, then at 300 K its current isn't polarised, and any disordered moments may scatter more than the phonons do.", "It's in PBEsol since the DFT code's linear response in r²SCAN doesn't take magnets.", "The remaining notes are on the crystal's structure and ground state.", "r²SCAN can give a metal moments that are too large, or that the real one lacks, and can choose the wrong order.", "r²SCAN's large moments on Mn made several metals' volumes over 5% too large in our tests."], "structure": {"cell": {"a": 2.739, "c": 3.613}, "sites": [["Mn", "1a", 0, 0, 0], ["Ir", "1d", 0.5, 0.5, 0.5]], "relaxed_in": "r²SCAN", "starting_structure": "a measured one from the Crystallography Open Database"}, "values": {"resistivity_300K_microohm_cm": 9.4, "resistivity_by_axis_300K_microohm_cm": {"a": 8.7, "c": 11}, "current_weighted_mean_free_path_300K_nm": 14, "size_of_the_currents_spin_polarisation_percent": 0, "carriers_by_spin": {"each": {"plasma_energy_eV": 3.7, "states_at_fermi_level_per_eV_per_atom": 0.19, "electron_phonon_coupling_lambda": 0.23, "transport_electron_phonon_coupling": 0.23}}}, "measured": ["The measured Néel temperature is about 1145 K (quoted by Yan et al., Nature Communications, 2024)."], "ground_state": {"method": "r²SCAN", "program": "dft", "energy_above_hull_meV_per_atom": 0, "magnetic_order": "antiferromagnetic"}, "notes_on_the_results": {"notes": ["The values aren't for the structure given, but for the one to which it relaxes again in PBEsol, where its volume is 5.3% smaller and its cell's proportions change by 2%. The moments within its atoms' spheres are 25% smaller than the ground state's.", "The two spins conduct alike along every direction, so the current isn't polarised.", "Any mean free path isn't scaled to the converged plasma energies, and its convergence wasn't checked. With an eighth of the points on the mesh for the Fermi surface, the resistivity differs by up to 1%. For any spin that carries much of the current, the full mesh's density of states is within 3% of the converged one. The phonons' own mesh wasn't refined. The phonons were calculated directly at only some of the wavevectors that would double the magnetic cell, so an instability there could be missed. They are only interpolated at q = (0.25, 0.25, 0), q = (0.25, 0.25, 0.5), q = (0.5, 0, 0) and q = (0.5, 0, 0.5) in the reciprocal axes of the cell that is given."]}, "run_times": {"this_property": ["PBEsol single point (4 atoms, 180 k-points, spin-polarised): 2 s on 4 vCPUs (AMD EPYC).", "PBEsol relaxation, 2 runs (4 atoms, spin-polarised): 11 s (686 k-points, 6 steps) and 34 s (4,056 k-points, 4 steps) on 4 vCPUs.", "PBEsol DFPT electron–phonon coupling with its ground state and Boltzmann resistivity (4 atoms, 972 k-points, 36-point q-mesh, 18,432-point fine k- and q-mesh, spin-polarised): 16 min on 60 vCPUs (Intel Xeon).", "Together these used 16 vCPU-hours."]}}